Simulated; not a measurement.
{"formula": "ZrMoGe", "space_group": "Pnma", "property": "electron–phonon coupling and superconductivity", "method": {"name": "Harmonic phonons and their coupling to the electrons by linear response in r²SCAN, without spin–orbit coupling, and then the isotropic Eliashberg equations, with an assumed μ* of 0.13, the conventional value (arXiv:cond-mat/9604124), which we take at the phonons' root mean square energy", "program": "dft", "known_error": "In our tests on 39 superconductors it gave 0.3 to 5.5 times the measured transition temperature, and typically 1.3 times, on 20 its λ was typically 1.5 times the value inferred from experiment, and a few metals that hardly superconduct, or don't, got transitions of up to 12 K."}, "notes": ["The mesh of phonons stands for a supercell 13 Å wide. The electrons' smearing of 0.4 eV, with which the phonons were calculated, can hide a weak charge-density wave. For the sums over the Fermi surface, the phonons and their coupling were interpolated onto a much denser mesh.", "A transition temperature of zero means that none was found down to 0.1 K."], "caution": "Some of these results are doubtful; see the notes after them.", "values": {"electron_phonon_coupling_lambda": 0.33, "lambda_by_the_element_that_moves": {"Zr": 0.13, "Mo": 0.11, "Ge": 0.09}, "three_lowest_branches_share_of_lambda_percent": 11, "most_strongly_coupled_share_of_the_zone_that_gives_half_of_lambda_percent": 42, "superconducting_temperature_K": 0.0, "superconducting_temperature_at_other_mu_star_K": {"0.10": 0.24, "0.16": 0}, "superconducting_temperature_anisotropic_K": 0.0, "sommerfeld_coefficient_with_phonon_enhancement_mJ_per_K2_per_mol_of_formula_units": 3.7, "states_of_both_spins_at_fermi_level_per_eV_per_atom": 0.39, "plasma_energy_eV": 3.0, "root_mean_square_fermi_speed_1e6_m_per_s": 0.39, "coupling_weighted_logarithmic_mean_phonon_energy_meV": 20, "coupling_weighted_root_mean_square_phonon_energy_meV": 22, "lambda_times_mean_square_phonon_energy_meV2": 160, "phonon_energy_below_which_half_of_lambda_lies_meV": 21, "highest_phonon_energy_meV": 37}, "structure": {"cell": {"a": 7.028, "b": 3.574, "c": 8.343}, "sites": [["Zr", "4c", 0.0485, 0.25, 0.1676], ["Mo", "4c", 0.1277, 0.25, 0.5598], ["Ge", "4c", 0.2509, 0.25, 0.8615]], "relaxed_in": "r²SCAN", "starting_structure": "a calculated one from the Materials Project"}, "ground_state": {"method": "r²SCAN", "program": "dft", "energy_above_hull_meV_per_atom": 0, "magnetic_order": "none"}, "notes_on_the_results": {"notes": ["With an eighth of the points on the mesh for the Fermi surface, λ comes out within 1%. The full mesh's density of states is within 3% of the converged one. The phonons' own mesh wasn't refined. At q = (0, 0, 0.5), q = (0, 0.5, 0.5), q = (0.5, 0, 0) and q = (0.5, 0.5, 0) in the reciprocal axes of the cell that is given, where a distortion would double the primitive cell, the phonons are merely interpolated, so an instability there could be missed."]}, "run_times": {"this_property": ["r²SCAN single point, 2 runs (12 atoms): 14 s (60 k-points) and 71 s (400 k-points) on 4 vCPUs (Intel Xeon).", "r²SCAN relaxation (12 atoms, 192 k-points, 5 steps): 46 s on 4 vCPUs (Intel Xeon Platinum 8375C).", "r²SCAN DFPT electron–phonon coupling with its ground state, Boltzmann resistivity and Eliashberg equations (12 atoms, 216 k-points, 8-point q-mesh, 4,096-point fine k- and q-mesh): 54 min on 60 vCPUs (Intel Xeon).", "Together these used 54 vCPU-hours."]}}